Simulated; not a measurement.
{"material": "amorphous SiO₂/largely crystalline HfO₂ with an oxide layer of 50% Dy and 50% Sr", "family": "dipole layers between amorphous silica and largely crystalline hafnia", "design": {"dopant": "Dy", "codopant": "Sr", "share": 50}, "added_cations_1e14_per_cm2": {"Dy": 3.63, "Sr": 3.63}, "method": "Learned potentials made this structure. NEP89 quenched the two films, and PET-MAD relaxed them, and then, with every mass set to 25 u, melted the middle of the stack at 5000 K, held it at 3200 K for 4.5 ps, cooled it to 1400 K in 9 ps and then to 100 K, and relaxed it. r²SCAN in our DFT code at 500 eV (PAW, Γ point, dipole correction) then relaxed it for up to 12 steps, towards 0.12 eV/Å. Atoms tagged 0 stayed where the potentials put them, and those tagged 2 moved as one body. The undoped stacks' and crystalline oxides' values were calculated beforehand in our DFT code, with the same PAW files. A threshold shift is the vacuum step of a blank, which is the same stack with a layer of HfO₂, less this stack's. The learned potential is poor for open 4f shells, so it melted Y in place of Dy, and only the DFT relaxation tells the two apart. There Dy is trivalent, with its 4f electrons held in the core, so their levels are left out of the gap.", "check_against_measurements": "This method missed its check: for six elements, differences between mean shifts were 0.32 V off, where 0.25 was allowed and predicting no change gives 0.44. That supports a large change's direction, and not its size. The other quantities are unchecked. Measured with Dy alone, in other stacks: about −0.25 V from a 1 nm cap, of which an unknown share reached the interface (Van Elshocht et al., Journal of Vacuum Science and Technology B 27, 209, 2009). Measured with Sr alone, in other stacks: the most negative of five caps of unknown dose (Kirsch et al., Applied Physics Letters, 2008), whose shifts were 0.25 to 0.6 V in size (Sivasubramani et al., VLSI Symposium 2007).", "limits": "There is no silicon channel, gate metal or fixed charge, and the layer was put at the interface by hand. The potentials have no explicit long-range electrostatics. PET-MAD's energies favour large dipoles more than r²SCAN's do, so it probably exaggerates differences between layers. The slab's free faces can set its gap. The melt's height is fixed by an assumed volume for each oxide, which the added thickness mostly repeats.", "note": "This is one small glass. Its step scatters from glass to glass by 0.6 to 1.2 V, depending on the layer, so only the mean of many is a prediction. A state's shares are as our DFT code divides it among the atoms, and another division would give other shares.", "caution": "Some of these results are doubtful; see the notes after them.", "zero_of_the_shifts": "The blank only adds HfO₂ to HfO₂, which should shift nothing, yet its vacuum step lies 0.26 ± 0.05 V from that of the stack with no layer, for an unknown cause. So the zero of these shifts is unsure by about that much, and those from the blank were mostly more negative than the measured ones.", "threshold_shift_of_all_cells_V": {"mean": -0.905, "standard_error": 0.085, "cells": 127, "mean_from_the_stack_with_no_layer": -0.65}, "r2SCAN": {"vacuum_step_hafnia_less_silica_eV": 0.424, "slab_gap_eV": 3.264, "highest_filled_state_shares": {"O": 0.95, "Si": 0.0, "Hf": 0.05, "Sr": 0.0, "Dy": 0.0}, "lowest_empty_state_shares": {"O": 0.59, "Si": 0.39, "Hf": 0.0, "Sr": 0.01, "Dy": 0.01}, "threshold_shift_V": -2.33, "largest_force_left_eV_per_angstrom": 1.001, "dopants": {"Dy": {"effective_coordination_number": 4.89, "oxygen_bond_angstrom": 2.24, "share_of_its_oxygens_on_Si": 0.3, "share_of_its_oxygens_on_Hf": 0.65}, "Sr": {"effective_coordination_number": 5.06, "oxygen_bond_angstrom": 2.497, "share_of_its_oxygens_on_Si": 0.39, "share_of_its_oxygens_on_Hf": 0.61}}, "Si_O_Si_bridges": 44, "oxygens_on_one_Si": 8, "O_O_bonds": 0}, "structure_from_the_learned_potentials": {"cell_angstrom": [10.5, 10.5, 29.0], "elements": "O O O O O Si O Si O O O O Si O Si O Si O Si O O O O Si O Si Si Si O Si O O O Si O Si Si O Si Si O O Si O O Si O Si O O O O O O O Si Si O O O O Si O O O O O O Si O O Si O Hf O O O O Hf Hf O O Hf O O Hf O O Hf O Hf O O O O O Hf O Hf O O O O O O O Hf O O O Hf Hf Hf O O Hf O Hf Hf O O O Hf Hf Hf O O O O O O Hf Hf Hf O O Hf O O O O O O Hf O O O O Sr O O Dy Dy Sr O Dy O Sr Dy Sr O O", "tags": "000101110101011001100000000101101110000000101101110011000101111110111101122221211211221121212222121122221221211221121212221111222112111211111212111111111111111111", "positions_angstrom": [[1.98, 3.914, 7.804], [7.871, 2.614, 7.922], [5.545, 5.747, 6.426], [5.582, 8.486, 10.403], [4.013, 0.08, 5.846], [1.841, 1.566, 11.878], [3.092, 4.635, 11.393], [1.472, 4.59, 11.457], [9.98, 6.447, 5.044], [6.802, 4.858, 14.637], [4.756, 4.007, 8.194], [5.786, 0.862, 12.508], [0.583, 4.335, 8.534], [7.512, 9.76, 9.281], [4.106, 8.631, 11.089], [0.914, 9.46, 8.784], [7.845, 2.907, 6.307], [1.152, 3.028, 11.817], [2.131, 10.421, 9.375], [8.814, 4.104, 5.786], [8.344, 1.584, 5.472], [6.611, 7.559, 8.103], [1.002, 4.284, 5.39], [5.262, 9.753, 6.462], [1.362, 9.98, 6.27], [8.335, 0.04, 5.994], [10.143, 5.045, 5.885], [8.463, 3.112, 12.222], [5.351, 8.254, 5.838], [5.978, 4.416, 13.37], [1.474, 0.714, 13.184], [2.798, 0.661, 8.098], [6.634, 9.018, 13.698], [5.389, 10.022, 13.456], [3.43, 1.632, 11.701], [9.176, 7.733, 5.683], [5.084, 4.227, 6.624], [10.095, 8.07, 6.979], [2.203, 3.553, 6.216], [0.196, 9.522, 7.335], [6.27, 3.27, 6.056], [4.989, 9.603, 8.049], [4.934, 2.165, 12.003], [9.394, 0.018, 7.249], [8.647, 2.379, 10.641], [5.722, 4.073, 9.569], [2.123, 1.965, 5.911], [4.239, 5.756, 11.431], [8.821, 2.015, 13.256], [5.271, 5.482, 10.219], [6.756, 10.362, 6.333], [8.835, 9.25, 5.065], [3.484, 7.157, 11.221], [4.22, 9.261, 12.542], [10.26, 2.956, 8.706], [2.582, 0.539, 6.498], [6.294, 7.138, 6.556], [3.163, 9.513, 10.148], [7.734, 7.048, 5.875], [5.211, 5.758, 12.744], [7.4, 4.323, 9.487], [10.071, 5.35, 13.441], [9.261, 6.728, 13.771], [0.982, 5.625, 12.586], [1.285, 0.821, 10.463], [10.331, 5.324, 7.487], [5.362, 2.786, 10.513], [0.843, 4.979, 9.988], [8.592, 3.189, 9.216], [4.82, 3.231, 13.267], [3.7, 4.014, 5.808], [6.21, 8.916, 8.942], [0.009, 7.309, 18.358], [1.784, 7.355, 22.428], [5.282, 0.672, 23.956], [0.034, 0.986, 22.129], [5.281, 3.48, 23.894], [3.305, 2.518, 18.097], [8.785, 2.105, 22.423], [1.76, 0.894, 18.286], [8.825, 9.938, 19.564], [1.782, 0.673, 23.951], [3.354, 3.538, 19.789], [4.466, 10.441, 14.714], [5.286, 8.733, 23.902], [5.285, 7.356, 22.432], [1.729, 10.098, 19.985], [1.785, 7.583, 20.321], [3.535, 10.021, 23.527], [5.39, 6.581, 16.453], [0.036, 10.023, 23.525], [10.41, 4.578, 14.795], [3.534, 0.987, 22.136], [8.784, 5.92, 23.953], [5.279, 5.919, 23.956], [7.038, 8.764, 21.951], [2.006, 6.349, 18.652], [0.034, 6.239, 22.134], [8.778, 10.237, 17.343], [3.483, 7.738, 18.321], [1.782, 5.919, 23.949], [3.534, 6.24, 22.133], [1.78, 3.48, 23.888], [7.033, 6.24, 22.14], [5.283, 10.271, 20.062], [3.527, 3.509, 21.938], [0.031, 4.769, 23.518], [1.628, 5.876, 16.785], [0.034, 8.76, 21.948], [9.081, 4.524, 19.171], [0.014, 3.257, 19.761], [3.53, 4.769, 23.52], [5.283, 2.105, 22.427], [8.775, 2.286, 20.336], [8.81, 8.73, 16.024], [7.035, 10.022, 23.532], [5.255, 2.645, 20.178], [1.783, 2.104, 22.42], [6.95, 9.134, 19.782], [1.787, 8.731, 23.897], [8.782, 3.481, 23.892], [0.029, 3.51, 21.935], [2.42, 10.318, 14.79], [5.252, 6.617, 18.372], [0.07, 8.896, 19.764], [8.909, 1.112, 16.055], [7.032, 3.514, 21.941], [7.034, 0.99, 22.142], [8.786, 8.732, 23.905], [8.666, 6.014, 16.687], [1.798, 2.18, 20.266], [7.032, 4.77, 23.524], [7.195, 3.486, 19.697], [3.555, 9.125, 19.814], [8.789, 7.527, 20.347], [8.789, 0.674, 23.953], [8.557, 6.376, 18.675], [1.512, 4.686, 19.697], [6.708, 5.362, 19.167], [5.292, 7.702, 20.247], [0.405, 2.501, 17.982], [3.542, 8.763, 21.946], [1.945, 1.06, 16.146], [8.785, 7.359, 22.433], [9.198, 9.436, 11.727], [0.27, 10.008, 17.934], [6.854, 10.265, 17.971], [3.84, 5.23, 18.865], [7.75, 7.629, 11.951], [7.077, 7.746, 18.241], [9.31, 4.504, 12.23], [5.262, 1.181, 18.304], [7.17, 7.135, 15.559], [8.398, 3.433, 16.069], [6.898, 2.693, 17.966], [9.263, 0.104, 10.165], [1.236, 8.823, 14.998], [9.41, 10.323, 14.054], [0.059, 7.168, 15.95], [1.787, 3.572, 16.161], [3.493, 10.365, 18.156], [6.967, 3.742, 12.24]]}, "structure_after_r2SCAN": {"cell_angstrom": [10.5, 10.5, 29.0], "elements": "O O O O O Si O Si O O O O Si O Si O Si O Si O O O O Si O Si Si Si O Si O O O Si O Si Si O Si Si O O Si O O Si O Si O O O O O O O Si Si O O O O Si O O O O O O Si O O Si O Hf O O O O Hf Hf O O Hf O O Hf O O Hf O Hf O O O O O Hf O Hf O O O O O O O Hf O O O Hf Hf Hf O O Hf O Hf Hf O O O Hf Hf Hf O O O O O O Hf Hf Hf O O Hf O O O O O O Hf O O O O Sr O O Dy Dy Sr O Dy O Sr Dy Sr O O", "tags": "000101110101011001100000000101101110000000101101110011000101111110111101122221211211221121212222121122221221211221121212221111222112111211111212111111111111111111", "positions_angstrom": [[1.98, 3.914, 7.804], [7.871, 2.614, 7.922], [5.545, 5.747, 6.426], [5.553, 8.502, 10.412], [4.013, 0.08, 5.846], [1.971, 1.473, 11.889], [3.158, 4.61, 11.328], [1.549, 4.494, 11.439], [9.98, 6.447, 5.044], [6.484, 4.928, 14.745], [4.756, 4.007, 8.194], [5.778, 0.818, 12.479], [0.583, 4.335, 8.534], [7.545, 9.728, 9.389], [4.07, 8.634, 11.085], [0.914, 9.46, 8.784], [7.845, 2.907, 6.307], [1.275, 2.94, 11.809], [2.126, 10.389, 9.374], [8.814, 4.104, 5.786], [8.344, 1.584, 5.472], [6.611, 7.559, 8.103], [1.002, 4.284, 5.39], [5.262, 9.753, 6.462], [1.362, 9.98, 6.27], [8.335, 0.04, 5.994], [10.143, 5.045, 5.885], [8.553, 3.027, 12.063], [5.351, 8.254, 5.838], [5.954, 4.328, 13.407], [1.737, 0.676, 13.236], [2.798, 0.661, 8.098], [6.329, 8.889, 13.666], [5.224, 10.042, 13.434], [3.516, 1.613, 11.455], [9.176, 7.733, 5.683], [5.084, 4.227, 6.624], [10.095, 8.07, 6.979], [2.203, 3.553, 6.216], [0.196, 9.522, 7.335], [6.27, 3.27, 6.056], [4.989, 9.603, 8.049], [4.973, 2.134, 11.927], [9.394, 0.018, 7.249], [8.41, 2.419, 10.484], [5.773, 4.147, 9.522], [2.123, 1.965, 5.911], [4.29, 5.744, 11.368], [9.208, 1.663, 12.548], [5.269, 5.564, 10.1], [6.756, 10.362, 6.333], [8.835, 9.25, 5.065], [3.522, 7.14, 11.29], [4.062, 9.357, 12.485], [10.26, 2.956, 8.706], [2.582, 0.539, 6.498], [6.294, 7.138, 6.556], [3.136, 9.398, 10.05], [7.734, 7.048, 5.875], [5.333, 5.647, 12.615], [7.434, 4.466, 9.358], [10.0, 5.191, 13.249], [9.292, 6.604, 13.582], [1.043, 5.427, 12.655], [1.3, 0.731, 10.514], [10.331, 5.324, 7.487], [5.535, 2.889, 10.543], [0.894, 4.949, 9.992], [8.582, 3.269, 9.154], [4.788, 3.182, 13.186], [3.7, 4.014, 5.808], [6.23, 8.926, 8.97], [-0.547, 7.495, 18.076], [1.173, 7.546, 22.07], [4.671, 0.863, 23.598], [-0.577, 1.176, 21.772], [4.67, 3.67, 23.536], [2.74, 2.607, 17.771], [8.174, 2.296, 22.065], [1.131, 1.109, 17.918], [8.18, 10.114, 19.231], [1.171, 0.863, 23.593], [2.762, 3.667, 19.46], [4.387, 10.546, 14.729], [4.674, 8.923, 23.544], [4.674, 7.547, 22.074], [1.209, 10.279, 19.557], [1.194, 7.781, 19.974], [2.924, 10.212, 23.169], [4.718, 6.772, 16.134], [-0.575, 10.214, 23.168], [9.998, 4.174, 14.459], [2.922, 1.178, 21.778], [8.173, 6.111, 23.595], [4.668, 6.11, 23.598], [6.427, 8.955, 21.593], [1.384, 6.48, 18.347], [-0.577, 6.43, 21.776], [8.145, 10.457, 17.003], [2.87, 7.843, 17.987], [1.171, 6.11, 23.591], [2.922, 6.43, 21.775], [1.169, 3.67, 23.53], [6.422, 6.431, 21.782], [4.604, 10.417, 19.585], [2.916, 3.7, 21.58], [-0.58, 4.959, 23.16], [0.966, 5.927, 16.508], [-0.578, 8.95, 21.59], [8.485, 4.633, 18.694], [-0.578, 3.449, 19.435], [2.919, 4.96, 23.162], [4.672, 2.296, 22.069], [8.189, 2.472, 19.985], [8.386, 8.922, 15.77], [6.424, 10.213, 23.174], [4.652, 2.786, 19.818], [1.172, 2.295, 22.062], [6.332, 9.266, 19.393], [1.176, 8.921, 23.539], [8.171, 3.672, 23.534], [-0.582, 3.701, 21.577], [2.352, 10.323, 15.149], [4.642, 6.715, 18.048], [-0.537, 9.099, 19.418], [8.328, 1.311, 15.702], [6.421, 3.704, 21.583], [6.423, 1.181, 21.784], [8.174, 8.922, 23.547], [8.214, 6.245, 16.4], [1.186, 2.341, 19.902], [6.421, 4.961, 23.167], [6.58, 3.62, 19.367], [2.937, 9.239, 19.434], [8.169, 7.716, 19.982], [8.178, 0.864, 23.595], [7.992, 6.528, 18.348], [0.931, 4.855, 19.436], [6.131, 5.497, 18.829], [4.695, 7.853, 19.875], [-0.177, 2.71, 17.64], [2.931, 8.954, 21.588], [1.269, 1.257, 15.821], [8.174, 7.549, 22.075], [9.22, 9.34, 11.952], [-0.375, 10.249, 17.635], [6.218, 10.334, 17.579], [3.227, 5.322, 18.476], [7.692, 7.661, 11.969], [6.485, 7.847, 17.836], [9.344, 4.447, 11.895], [4.68, 1.318, 17.875], [6.584, 7.352, 15.429], [8.162, 3.649, 16.122], [6.326, 2.759, 17.669], [9.224, 0.193, 10.527], [1.035, 8.942, 15.02], [9.692, 10.553, 14.15], [-0.424, 7.389, 15.674], [1.478, 3.714, 15.772], [2.834, 10.424, 17.396], [7.119, 3.536, 12.569]]}, "notes_on_the_results": {"known_limit": "Where our DFT code holds a lanthanide's 4f shell in the core, it uses pslibrary's PAW files with an added f projector. That projector was set by agreement with VASP, so a repeat in VASP isn't wholly independent. "}, "run_times": ["melt and quench of 2 cells with the learned potential PET-MAD, 64 runs (162 atoms): 2,756 to 5,917 s each on 4 vCPUs (AMD EPYC, Intel Xeon).", "r²SCAN relaxation in our DFT code, 128 runs (162 atoms): 117 to 657 s each on 16 vCPUs (AMD EPYC, Intel Xeon).", "HSE06 single point in our DFT code, 3 runs (162 atoms): 577 to 1,061 s each on 16 vCPUs (AMD EPYC, Intel Xeon)."]}